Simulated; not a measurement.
{"formula": "Pd6AgGa", "space_group": "P4/mmm", "property": "plasma frequency and Fermi velocity", "method": {"name": "r²SCAN", "program": "The DFT code and BoltzTraP2 26.3.1", "known_error": "In our tests on 28 metals, its plasma frequencies missed the measured ones by 13% in the median and were mostly too high, most of all in the magnets Fe and FeSn, at 1.7 and 2.6 times the measured."}, "notes": ["BoltzTraP2 interpolated the bands from 7212 irreducible k-points. The sums over the Fermi surface are at 300 K, without spin–orbit coupling. The plasma frequency is Drude's, unscreened. All electrons are taken to have one mean free path λ, which isn't calculated. Correlations that make electrons heavier are left out."], "structure": {"cell": {"a": 4.006, "c": 7.506}, "sites": [["Pd", "1a", 0, 0, 0], ["Pd", "1b", 0, 0, 0.5], ["Pd", "4i", 0, 0.5, 0.261], ["Ag", "1c", 0.5, 0.5, 0], ["Ga", "1d", 0.5, 0.5, 0.5]], "relaxed_in": "r²SCAN", "starting_structure": "a calculated one from the Alexandria database"}, "values": {"plasma_frequency_eV": 5.41, "rms_fermi_velocity_1e5_m_per_s": 4.35, "resistivity_times_mean_free_path_1e-16_ohm_m2": 8.96, "lowest_plasma_frequency_eV": 5.29, "highest_plasma_frequency_eV": 5.64, "resistivity_times_mean_free_path_along_best_axis_1e-16_ohm_m2": 8.15, "resistivity_times_mean_free_path_along_worst_axis_1e-16_ohm_m2": 9.43}, "ground_state": {"method": "r²SCAN", "program": "dft", "energy_above_hull_meV_per_atom": 41, "magnetic_order": "none"}, "notes_on_the_results": {"notes": ["The plasma frequency is 5.29 eV in the ab plane and 5.64 along c, with a root mean square of 5.41. On their own k-mesh, these sums have 0.89 states per eV and atom at the Fermi level.", "The resistivity times λ is 9.43 × 10⁻¹⁶ Ω m² in the ab plane and 8.15 along c, with a harmonic mean of 8.96."]}, "run_times": {"this_property": ["r²SCAN single point with band energies, 2 runs (8 atoms, 384 k-points): 32 s (bands at 72 k-points) and 35 s (bands at 168 k-points) on 4 vCPUs (Intel Xeon).", "r²SCAN single point with band energies, 17 runs (8 atoms, 384 k-points): from 15 s (bands at 320 k-points) to 37 s (bands at 1,030 k-points) on 16 vCPUs (Intel Xeon), summing to 7.0 min.", "BoltzTraP2, band interpolation and Boltzmann transport, 5 runs (8 atoms): from 12 s (7 bands, 72 irreducible k-points) to 70 s (8 bands, 2,601 irreducible k-points) on 4 vCPUs (AMD EPYC), summing to 2.2 min.", "BoltzTraP2, band interpolation and Boltzmann transport (8 atoms, 8 bands, 7,212 irreducible k-points): 3.9 min on 32 vCPUs (Intel Xeon).", "Together these used 4.1 vCPU-hours."]}}